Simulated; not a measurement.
{"title": "Selective deposition: a molecule's loss from a full layer of SiMe₂Cl₂ [dichlorodimethylsilane] on amorphous Si₃N₄ with 4.3 NH₂ and 4.3 NH per nm², by heat", "notation": "A star marks what is bound to the surface. Where an atom or a bond is called the face's, it may be the layer's.", "scope": "Only a few sorts of loss were searched, and “the by-product” is whatever leaves the layer. The molecule's going back as it came isn't among them. A step that takes a proton of the face's was tried only for a molecule with one nearby. No other isomer of what leaves was searched.", "series": [{"series": "Selective deposition: a molecule's loss from a layer of SiMe₂Cl₂ [dichlorodimethylsilane] on each surface, by heat", "what_changes": "the surface"}, {"series": "Selective deposition: a molecule's loss from a layer of each inhibitor on amorphous Si₃N₄ with 4.3 NH₂ and 4.3 NH per nm², by heat", "what_changes": "the inhibitor"}], "method": {"slab": "The slab was cut from a glass that learned NEP potentials quenched from the melt, and that r²SCAN+rVV10 relaxed to zero stress. Its lower part is held, and the cut bonds there are capped with H. The learned PET-MAD-S 1.6 annealed both the glass and the slab's top, and r²SCAN+rVV10 then chose among several forms. It carries a layer of SiC₂H₆Cl from SiMe₂Cl₂, held by Si–N bonds, in place of some of the face's H (SiMe₂Cl₂ + H* → SiC₂H₆Cl* + HCl), with 3 in the cell, or 2.6 per nm². Learned potentials proposed that packing, and it's full by our own criterion. For each sort of loss up to three molecules were tried, from the half that the potential finds better held (or the nearest pairs, for a disulfide), and the easiest is given. A weaker one may go sooner, and the last ones later. For this record DFT relaxed all but the 39 held atoms of the slab's 132 (Si₃₄C₆H₄₃N₄₆Cl₃), in a periodic cell of 10.73 by 10.87 Å at 87° (1.16 nm²) that is 27.5 Å high.", "dft": "Plane-wave PAW DFT, with a cutoff of 510 eV (around which the plane waves fade out), the Γ point alone, Gaussian smearing of 0.01 eV and a dipole correction. Each gas is one molecule in a box, at the same cutoff. Structures were converged on r²SCAN+rVV10's own forces, to 0.03 eV/Å unless a doubt says otherwise, by our optimiser, in which a learned potential only chooses the next point. Each energy is then a single point with a search for lower electronic states, magnetic ones included. The values in HSE06-D3(BJ), optB88-vdW, rev-vdW-DF2 and ωB97M-V are such single points on r²SCAN+rVV10's structures, and not those methods' own minima or saddles.", "search_for_reactions": "The sorts of reaction were chosen by rule, from the molecule's groups and the face's sites. Each was searched with the potential PET-MAD (PET-MAD-S 1.6, learned from r²SCAN without spin), with D3(BJ) added, from many conformers at a few sites of each kind, by climbing from half-made bonds and by driving them. DFT followed the likeliest paths of the likeliest sorts, going by their tops and by how firmly their products are held. A product is its own path's, and a lower one may lie at another site. A saddle has a negative curvature in DFT, and was followed down on both sides. No barrier was searched for between the layer and a path's own start. A lower path, or another reaction altogether, may exist.", "states": "All of these are r²SCAN+rVV10's, unless a key names another method. An atom's number is its place in the cell, and a bonded neighbour is any atom within about 1.3 times the sum of the covalent radii, which at a saddle can be a mere contact. Energies count from the surface before the step, with any arriving gas far away. An imaginary wavenumber is from DFT's curvature along a direction that the optimiser's model gave, so its size is a lower limit. A slab's gap and edges are those of the whole thin slab at its k-points, surface states and underside included, so they aren't the material's own. Where a molecule has no bound empty level, its LUMO is a state of its box. The dipole is the whole cell's, and is positive where its positive end is on top. Lists of vibrations hold the other atoms still, and so can give a smaller imaginary one. Positions are those of the molecule and the atoms that hold it, with the vacuum along +z."}, "known_errors": ["This method's transition states missed our check against measurements: r²SCAN+rVV10 put 18 of 19, mostly of small molecules on silicon and metals, lower against the gas than experiments do, and was off by 0.38 eV on average (76% of their mean size, or 3.7 decades in a rate at 250 °C), and rev-vdW-DF2 by 0.30 eV (59%). A second check judged r²SCAN+rVV10's mean errors by pass marks that we fixed beforehand. Its measurements are mostly of small molecules, and its desorptions mostly of weakly bound ones, near 200 K. The 55 free-energy barriers to desorption from metals were 22% off, mostly too high, which passes, but is no better than guessing one value for all (rev-vdW-DF2 was 30% off, mostly too low, and misses). Without Au and Ag r²SCAN+rVV10's error is 32%, which would miss. The 31 on bare oxides and graphite were 18% off, which passes (rev-vdW-DF2 was 29% off, and misses). The 20 prefactors of desorption were 1.5 decades off, mostly too high, which only just passes, but is no better than guessing one value for all. The 16 free-energy barriers to a first reaction on metals were 26% off, mostly too low, which misses (rev-vdW-DF2 was 26% off, mostly too low, and misses). The 14 free-energy barriers to a layer's decomposition on metals were 51% off, mostly too high, which misses, and is no better than guessing one value for all (rev-vdW-DF2 was 50% off, and misses). The worst was four times too high, in a perfect layer that left its fragments no free site, and 3 more layers gave no value. The 10 chances that a precursor reacts at a collision were 4.2 decades off, too high in 8, which misses, and is no better than guessing one value for all (rev-vdW-DF2 was 4.0 decades off, too high in 8, and misses). About half of those references are our estimates from the dose that saturates a face, whereas the calculation is for its best site. The 12 chances that H₂ or CH₄ reacts at a collision with a metal were 1.6 decades off, too high in 12, which passes (rev-vdW-DF2 was 1.0 decades off, too high in 10, and passes). The 43 full layers' densities were 27% off, which misses. On metals the outcome was right for 42 of 43 molecules that react on heating, and 18 of 27 that leave whole, which misses. Another 5 of its slowest cases hadn't ended. No rate was checked for a precursor of Mo, Ru or Hf, on a native oxide, or for any precursor on a layer.", "Outside the rates, energies are electronic ones, extrapolated to no smearing, with no zero-point, thermal or entropy terms and no spin–orbit coupling. They hold for this slab and coverage, and the slab's size wasn't varied for this case.", "The layer is one small, perfect patch, and its neighbours' rearranging adds noise to every energy. A molecule beside a gap, a step or an earlier loss may go much sooner. One that has made further bonds to the face or to its neighbours, which this layer leaves out, may go much later.", "These are calculated steps on ideal slabs, and no forecast of whether or where a film grows, even where the methods agree. A rule that we built on such steps called 22 of 50 published cases of selective deposition rightly (44%), where always saying “no selectivity” gets 25.", "The Si₃N₄ slab isn't in its lowest form. The values here count from the slab as it was prepared, unless they say otherwise."], "doubts": ["This is one patch of 1.2 nm² of one glass, whose sites differ from each other and from other patches'. Its top has tetrahedra that share an edge, which may be unusually reactive.", "Some of these results are doubtful; see the notes after them."], "reactions": [{"sort": "leaving with a proton of the face's", "equation": "C₂H₇ClNSi* + H* → C₂H₈ClNSi", "reacting_bonds": {"where_the_path's_search_began": "with the proton of an NH bonded to two Si, for the first molecule that was tried", "bonds_to_form": ["H89–N98"], "bonds_to_break": ["N65–H89", "N98–Si64"]}, "outcome": "One saddle was found on the path. After that the atoms had to be dragged into the product's bonding, and fell out of it when they were let go, so the path's end is no minimum. The path's end lies 0.89 eV above the saddle, so the whole step needs more than its barrier.", "values": [{"quantity": "energy of the highest saddle, from the surface before it", "eV": {"r²SCAN+rVV10": 2.4, "HSE06-D3(BJ)": 2.4, "optB88-vdW": 2.33, "rev-vdW-DF2": 2.25, "ωB97M-V": 2.58}, "agreement": "The slab's 5 methods with dispersion agree on the sign, and span 0.33 eV, or 14% of r²SCAN+rVV10's value."}, {"quantity": "reaction energy with the by-product in the gas, from the surface before it", "eV": {"r²SCAN+rVV10": 3.49, "HSE06-D3(BJ)": 3.7, "optB88-vdW": 3.45, "rev-vdW-DF2": 3.16, "ωB97M-V": 3.75}, "agreement": "The slab's 5 methods with dispersion agree on the sign, and span 0.59 eV, or 17% of r²SCAN+rVV10's value."}], "notes": ["Where two minima follow each other on the path, the saddle between them wasn't located. They can differ in conformation or in bonding."], "states": [{"state": "the path's start", "is": "a minimum", "energy_eV": 0.21, "lengths_Å": {"H89–N98": 2.81, "N65–H89": 1.01, "N98–Si64": 1.73}}, {"state": "the saddle", "is": "a saddle", "energy_eV": 2.4, "lengths_Å": {"H89–N98": 1.27, "N65–H89": 1.45, "N98–Si64": 1.85}, "angles_deg": {"N65–H89–N98": 130, "Si64–N98–H89": 68}, "imaginary_wavenumber_per_cm": 1403, "bonded_neighbours_Å": {"Si64": "N65 1.65, N43 1.68, N55 1.70, N98 1.85, H89 1.81", "N65": "Si64 1.65, Si47 1.70", "H89": "N98 1.27, Si64 1.81", "N98": "H99 1.02, H89 1.27, Si113 1.77, Si64 1.85"}, "bader_charges_e": {"Si64": 3.2, "N65": -2.22, "H89": 0.48, "N98": -1.84}, "gap_eV": {"r²SCAN+rVV10": 4.08, "HSE06-D3(BJ)": 4.93}, "dipole_e_Å": 0.09}, {"state": "intermediate 1", "is": "a minimum", "energy_eV": 1.69, "lengths_Å": {"H89–N98": 1.03, "N65–H89": 3.28, "N98–Si64": 1.91}}, {"state": "the path's end", "is": "no minimum, but the point to which the atoms were dragged", "energy_eV": 3.28, "lengths_Å": {"H89–N98": 1.01, "N65–H89": 6.34, "N98–Si64": 5.99}}, {"state": "the surface after the step", "is": "a minimum", "bonded_neighbours_Å": {"Si64": "N65 1.60, N43 1.63, N55 1.67", "N65": "Si64 1.60, Si47 1.70"}, "bader_charges_e": {"Si64": 3.07, "N65": -2.3}, "gap_eV": {"r²SCAN+rVV10": 3.56, "HSE06-D3(BJ)": 4.49}, "band_edges_from_the_vacuum_eV": {"r²SCAN+rVV10": {"highest_filled": -5.42, "lowest_empty": -1.86}, "HSE06-D3(BJ)": {"highest_filled": -6.06, "lowest_empty": -1.57}}, "dipole_e_Å": -0.1}, {"state": "the leaving gas", "is": "a molecule of SiC₂H₈NCl", "lengths_Å": {"H89–N98": 1.01}, "bonded_neighbours_Å": {"H89": "N98 1.01", "N98": "H89 1.01, H99 1.01, Si113 1.71"}, "bader_charges_e": {"H89": 0.39, "N98": -1.56}, "homo_lumo_gap_eV": {"r²SCAN+rVV10": 6.27, "HSE06-D3(BJ)": 6.66}}], "vibrations_at_its_top": {"method": "r²SCAN+rVV10, harmonic, with imaginary wavenumbers written as negative", "moving_atoms": "C2H8ClN2Si2", "zero_point_energy_less_the_reactants_eV": -0.11, "wavenumbers_per_cm": [3384, 3135, 3131, 3110, 3107, 3029, 3029, 1814, 1451, 1447, 1441, 1418, 1352, 1279, 1265, 1170, 1090, 872, 847, 828, 817, 769, 748, 712, 702, 685, 608, 559, 484, 452, 395, 349, 286, 276, 247, 217, 199, 181, 157, 142, 117, 78, 65, 47, -1395]}, "positions_Å": {"the saddle": "N43 6.94 7.64 11.12; Si47 10.01 5.73 11.48; N55 9.00 8.86 12.27; Si64 8.01 7.49 12.40; N65 8.73 6.01 12.56; H89 8.36 6.49 13.88; N98 7.58 7.44 14.20; H99 8.12 8.19 14.62; Si113 6.41 6.88 15.41; C114 6.28 8.12 16.78; H115 5.88 7.61 17.66; H116 7.24 8.56 17.05; H117 5.59 8.92 16.51; C118 4.76 6.41 14.75; H119 4.79 5.61 14.01; H120 4.27 7.28 14.30; H121 4.15 6.06 15.59; Cl122 7.33 5.23 16.25", "the surface after the step": "N43 7.00 7.61 11.05; Si47 10.03 5.71 11.48; N55 8.98 8.85 12.34; Si64 8.20 7.40 12.14; N65 8.73 5.95 12.55"}}], "rates": {"about": "Rates are by transition-state theory, from each named method's energies on r²SCAN+rVV10's structures, with a value for each temperature. The spread is the range of the methods' logarithms. rev-vdW-DF2 and optB88-vdW are close kin, so their agreement shows little. Gases are ideal, with their translation, rigid rotation, symmetry number and spin. Calculated vibrations are r²SCAN+rVV10's harmonic ones, of the whole molecule and of the surface's light atoms that it engages. A small imaginary one counts as real, and any under 50 cm⁻¹ is raised to that. Every site is taken to cover 0.2 nm², to match the calculated one, to ignore its neighbours and to trap each molecule that strikes it while it's empty. Desorption follows from that by detailed balance. “At once” marks a constant over kT/h, about 10¹³ s⁻¹, where this theory fails and no spread is given. A reaction's rate is how fast an unreacted site is converted for good, if that were its only reaction. A layer's group that leaves as a molecule counts as lost only once it's in the gas. Tunnelling, other conformers and a weakly bound molecule's free gliding are left out, so the spread isn't the whole error. These are single steps on an ideal face, and not rates of growth.", "celsius": [150, 250, 350, 450], "reactions": [{"equation": "C₂H₇ClNSi* + H* → C₂H₈ClNSi", "vibrations": "calculated", "over_its_transition_state": {"log10_prefactor_per_second_at_250_C": 13.1, "arrhenius_activation_energy_eV_at_250_C": {"r²SCAN+rVV10": 2.3, "rev-vdW-DF2": 2.16, "optB88-vdW": 2.24, "HSE06-D3(BJ)": 2.31, "ωB97M-V": 2.49}, "log10_rate_constant_per_second": {"r²SCAN+rVV10": [-14.3, -9.1, -5.5, -2.9], "rev-vdW-DF2": [-12.6, -7.7, -4.3, -1.9], "optB88-vdW": [-13.6, -8.5, -5.0, -2.5], "HSE06-D3(BJ)": [-14.4, -9.1, -5.6, -3.0], "ωB97M-V": [-16.6, -10.9, -7.0, -4.2], "spread": [4.0, 3.2, 2.7, 2.3]}}, "log10_rate_per_site_per_second": {"r²SCAN+rVV10": [-21.2, -13.5, -8.3, -4.6], "rev-vdW-DF2": [-17.4, -10.4, -5.7, -2.4], "optB88-vdW": [-20.8, -13.1, -8.0, -4.3], "HSE06-D3(BJ)": [-23.8, -15.6, -10.1, -6.1], "ωB97M-V": [-24.4, -16.1, -10.4, -6.4], "spread": [7.0, 5.7, 4.7, 4.0]}}]}, "notes_on_the_results": {"doubts": ["The layer is crowded, in that its weakest molecule gains 0.4 eV less than a lone one in r²SCAN+rVV10. Any one molecule's loss can relieve that, so a fast loss may only thin the layer."]}, "run_times": ["r²SCAN+rVV10 relaxation, with the learned potential PET-MAD choosing the steps, 2 runs (119 to 132 atoms): 36 to 47 s each on 16 vCPUs (AMD EPYC).", "r²SCAN+rVV10 single point, with a search for lower electronic states, 7 runs (119 to 132 atoms): 53 to 321 s each on 16 vCPUs (AMD EPYC, Intel Xeon).", "search for the step's paths with the learned potential PET-MAD and D3(BJ) (132 atoms): 4,707 s on 32 vCPUs (Intel Xeon).", "r²SCAN+rVV10 search for saddles and their ends in the DFT code, with the learned potential PET-MAD choosing the steps (132 atoms): 2,808 s on 16 vCPUs (AMD EPYC).", "r²SCAN+rVV10 relaxation of a molecule in the DFT code, with the learned potential PET-MAD choosing the steps (13 atoms): 63 s on 8 vCPUs (Intel Xeon).", "r²SCAN+rVV10 single point of a molecule in the DFT code, with a search for lower electronic states (13 atoms): 83 s on 8 vCPUs (Intel Xeon).", "rev-vdW-DF2 single point of a molecule in the DFT code, with a search for lower electronic states (13 atoms): 90 s on 8 vCPUs (Intel Xeon).", "optB88-vdW single point of a molecule in the DFT code, with a search for lower electronic states (13 atoms): 93 s on 8 vCPUs (Intel Xeon).", "HSE06-D3(BJ) single point of a molecule in the DFT code, with a search for lower electronic states (13 atoms): 79 s on 8 vCPUs (Intel Xeon).", "ωB97M-V single point of a molecule in the DFT code, with a search for lower electronic states (13 atoms): 299 s on 8 vCPUs (Intel Xeon).", "rev-vdW-DF2 single point, with a search for lower electronic states (132 atoms): 168 s on 16 vCPUs (Intel Xeon).", "optB88-vdW single point, with a search for lower electronic states (132 atoms): 81 s on 16 vCPUs (Intel Xeon).", "HSE06-D3(BJ) single point, with a search for lower electronic states (132 atoms): 203 s on 16 vCPUs (Intel Xeon).", "ωB97M-V single point, with a search for lower electronic states (132 atoms): 1,221 s on 16 vCPUs (Intel Xeon).", "rev-vdW-DF2 single points on 2 structures in the DFT code, with a search for lower electronic states (132 atoms): 121 s on 16 vCPUs (AMD EPYC).", "optB88-vdW single points on 2 structures in the DFT code, with a search for lower electronic states (132 atoms): 82 s on 16 vCPUs (AMD EPYC).", "HSE06-D3(BJ) single points on 2 structures in the DFT code, with a search for lower electronic states (132 atoms): 669 s on 16 vCPUs (Intel Xeon).", "ωB97M-V single points on 2 structures in the DFT code, with a search for lower electronic states (132 atoms): 2,453 s on 16 vCPUs (Intel Xeon).", "r²SCAN+rVV10 force constants by finite differences in the DFT code, 5 runs (119 to 132 atoms): 287 to 1,360 s each on 16 vCPUs (AMD EPYC, Intel Xeon).", "r²SCAN+rVV10 force constants by finite differences in the DFT code (13 atoms): 1,464 s on 8 vCPUs (Intel Xeon)."]}